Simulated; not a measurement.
{"formula": "La6Bi5Se", "space_group": "C2/m", "property": "plasma frequency and Fermi velocity", "method": {"name": "r²SCAN+rVV10", "program": "The DFT code and BoltzTraP2 26.3.1", "known_error": "In our tests on 28 metals, its plasma frequencies missed the measured ones by 13% in the median and were mostly too high, most of all in the magnets Fe and FeSn, at 1.7 and 2.6 times the measured."}, "notes": ["BoltzTraP2 interpolated the bands from 150 irreducible k-points. The sums over the Fermi surface are at 300 K, without spin–orbit coupling. The plasma frequency is Drude's, unscreened. All electrons are taken to have one mean free path λ, which isn't calculated. Correlations that make electrons heavier are left out."], "values": {"plasma_frequency_eV": 2.5, "rms_fermi_velocity_1e5_m_per_s": 5.86, "resistivity_times_mean_free_path_1e-16_ohm_m2": 46.9, "lowest_plasma_frequency_eV": 2.43, "highest_plasma_frequency_eV": 2.62, "resistivity_times_mean_free_path_along_best_axis_1e-16_ohm_m2": 42.1, "resistivity_times_mean_free_path_along_worst_axis_1e-16_ohm_m2": 50.0}, "structure": {"cell": {"a": 8.015, "b": 13.862, "c": 8.012, "beta": 109.46}, "sites": [["La", "4i", 0.2562, 0, 0.7485], ["La", "8j", 0.245, 0.3368, 0.7457], ["Bi", "2a", 0, 0, 0], ["Bi", "4g", 0, 0.3305, 0], ["Bi", "4h", 0, 0.1662, 0.5], ["Se", "2d", 0, 0.5, 0.5]], "relaxed_in": "r²SCAN+rVV10", "starting_structure": "a calculated one from the Alexandria database"}, "ground_state": {"method": "r²SCAN+rVV10", "program": "dft", "energy_above_hull_meV_per_atom": 5, "magnetic_order": "none"}, "notes_on_the_results": {"notes": ["The plasma frequency is 2.62 eV at 2° from the normal to the bc plane, 2.44 along b and 2.43 at 2° from c, with a root mean square of 2.50. On their own k-mesh, these sums have 0.24 states per eV and atom at the Fermi level.", "The resistivity times λ is 42.1 × 10⁻¹⁶ Ω m² at 6° from the normal to the bc plane, 49.5 at 6° from c and 50.0 along b, with a harmonic mean of 46.9."]}, "run_times": {"this_property": ["r²SCAN+rVV10 single point with band energies, 3 runs (12 atoms, 96 k-points): from 20 s (bands at 60 k-points) to 57 s (bands at 320 k-points) on 16 vCPUs (AMD EPYC), summing to 1.8 min.", "BoltzTraP2, band interpolation and Boltzmann transport, 2 runs (12 atoms, 3 bands): 3 s (60 irreducible k-points) and 3 s (150 irreducible k-points) on 4 vCPUs (AMD EPYC).", "Together these used 29 vCPU-minutes."]}}